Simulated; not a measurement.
{"formula": "Ca2Rh3P3", "space_group": "Immm", "property": "optical response and colour of a metal", "method": {"name": "r²SCAN", "program": "dft", "known_error": "In our tests on 21 metals, its reflectance near 633 nm missed the measured one by 4 percentage points in the median, but by 19 to 28 in copper, TiN and AuAl₂, and in an earlier test by 38 in VN."}, "notes": ["The spectrum is that of independent particles, without local fields or spin–orbit coupling. The free electrons' damping isn't calculated, but taken as 0.1 eV. The transitions between bands are smeared by 0.1 eV, and their lifetimes, which would smooth peaks and dips, are left out.", "A reflectance is a flat surface's at normal incidence, and the colour is that of its mirror reflection in daylight. They and ε are means over polarisations. The film is free-standing and has that mean ε, and the sunlight is AM1.5G. The sphere is far smaller than the wavelength, and a value for a range is a mean over photon energy.", "The lowest plasmon is taken as the first energy at which ε₁ rises through zero with an ε₂ under 2, or under 5 if that zero is sharp. The strongest peak of energy loss can lie far higher. Over 8 eV ε₁ often grazes zero, so the plasmon can be many eV wide, and another zero could have counted. Its energy hasn't been tested against measurement."], "values": {"unscreened_plasma_energy_of_free_electrons_eV": 2.78, "least_unscreened_plasma_energy_over_polarisations_eV": 1.87, "polarisation_of_plasmon_and_onset": "along a", "lowest_plasmon_eV": 18.02, "interband_onset_eV": null, "reflectance_percent": {"450 nm": 48, "550 nm": 48, "633 nm": 54, "650 nm": 55}, "permittivity_at_633_nm": {"ε1": -1.5, "ε2": 17}, "interband_ε2": {"0.5 eV": 51, "0.75 eV": 42, "1 eV": 35, "1.25 eV": 29, "1.5 eV": 23, "2 eV": 16, "3 eV": 9.6, "5 eV": 5.6}, "plasmonic_quality_−ε1/ε2_at_633_nm": 0.09, "colour_CIELAB": {"L*": 76, "a*": 4, "b*": 2, "C*": 4}, "sunlight_absorbed_by_an_opaque_piece_percent": 46, "daylight_through_a_10_nm_film_percent": 31, "width_of_hyperbolic_range_eV": 0.0, "absorption_of_a_small_sphere_in_water_um2_per_um3": {"400 to 700 nm": 19, "700 to 1350 nm": 5.0}, "mean_interband_ε2_from_800_to_2500_nm": 35}, "structure": {"cell": {"a": 3.979, "b": 4.019, "c": 33.642}, "sites": [["Ca", "4i", 0, 0, 0.1753], ["Ca", "4j", 0.5, 0, 0.0723], ["Rh", "2a", 0, 0, 0], ["Rh", "2c", 0.5, 0.5, 0], ["Rh", "4j", 0.5, 0, 0.2526], ["Rh", "4j", 0.5, 0, 0.39], ["P", "4i", 0, 0, 0.2887], ["P", "4i", 0, 0, 0.3562], ["P", "4j", 0.5, 0, 0.4583]], "relaxed_in": "r²SCAN", "starting_structure": "a calculated one, made by putting other elements into a structure from the Materials Project or the Crystallography Open Database and relaxing it with the learned potential PET-OMat"}, "ground_state": {"method": "r²SCAN", "program": "dft", "energy_above_hull_meV_per_atom": 41, "magnetic_order": "none"}, "notes_on_the_results": {"notes": ["The free electrons' plasma energy is 2.78 eV (3.7 along a, 2.5 along b and 1.9 along c). The plasmon is given for light polarised along a, where the crystal conducts best. That polarisation's ε₁ first rises through zero at 3.40 eV, but with an ε₂ of 8.2 that is too damped to count as a plasmon. The lowest zero that is sharp, or has little loss, is the plasmon at 18.02 eV.", "For light polarised along a, the ε₂ of the transitions between bands is already over 1 at 0.3 eV, the lowest energy that is looked at, so no onset is given. A clear window, in which it stays under 1 just above the plasmon, is looked for only where the plasmon lies under 5 eV.", "At 633 nm, by axis, ε is −4.8 + 19i along a, 6.4 + 18i along b and −5.9 + 14i along c. Depending on the polarisation, it reflects 58% along a, 47% along b and 58% along c, a contrast of 11 points.", "The absorption of a small sphere of it in water has no strong, clear peak between 0.5 and 5 eV, but rises to 55 μm² per μm³ by 5 eV. The sphere's plasmon needs ε₁ near −3.5 and a small ε₂.", "From 0.3 eV, the lowest energy that is looked at, to 4.43 eV, ε₁ is negative for one polarisation and positive for another, and that is the widest of several such stretches. But to count as hyperbolic it has to be larger in size than ε₂ in both, and no such range is 0.05 eV wide. Within that stretch it comes nearest at 0.30 eV, where ε is −87 + 104i along a, −33 + 39i along b and 64 + 103i along c.", "The remaining notes are on the crystal's structure and ground state.", "Another structure of this formula, one from OQMD in space group Pmmn, lies 31 meV per atom below the crystal."]}, "run_times": {"this_property": ["r²SCAN single point with independent-particle optics (16 atoms, 256 k-points, 128-point k-mesh for the optics, 218 bands, k·p interpolation between the k-points): 1.9 min on 16 vCPUs (Intel Xeon)."]}}